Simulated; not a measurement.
{"defect": "a vacancy of Si", "place": "1.3 Å into the 4H-SiC from interface 2, the C face, (000-1), of 4H-SiC under nitrided SiO₂", "stack": "nitrided SiO₂ on the polar faces of 4H-SiC", "series": ["the Si vacancy in a stack of nitrided SiO₂ on the polar faces of 4H-SiC, by its depth at interface 2, the C face, (000-1), of 4H-SiC under nitrided SiO₂"], "model": "The clean cell has 283 atoms and is 11.1 × 11.1 Å in the plane. It repeats 15 Å of 4H-SiC and 12 Å of amorphous SiO₂, with no vacuum. In the plane the 4H-SiC has r²SCAN's lattice constant (a = 3.078 Å). The film is one small, fully bonded network of about 2.3 g/cm³, which stands in for the glass. It has five N atoms near interface 1, but its band edges and permittivity are taken as the pure oxide's. Interface 1 has six Si–O and five Si–N bonds to the film, with one C adatom on three Si. Interface 2 has three C–Si and three C–O bonds to the film, with eight threefold N atoms in place of C. The cell is one of 48 networks that were annealed by switching bonds under a model of springs, with three H atoms on chosen sorts of site. The learned potential PET-MAD relaxed the lowest, and r²SCAN chose among eight for a low energy, a clean gap, a small field in the channel and a usual density. The cell was aged until 47 anneals and pushes with PET-MAD proposed nothing that r²SCAN put 0.01 eV lower. r²SCAN then relaxed its atoms and its period. A real interface has many local structures, and this is only one.", "method": "Plane-wave PAW DFT in our DFT code, with waves that fade out about a cutoff of 510 eV and end at 561, the one k-point (¼, ¼, ¼) and 0.01 eV of Gaussian smearing. The meta-GGA r²SCAN and the screened hybrid HSE06 each relaxed all the atoms, at a fixed lattice. The learned potential PET-MAD, which knows no charge, relaxed 124 starts near this site and proposed 26 forms. Rough neutral single points, and then the relaxed states' orbitals, suggested which charges could be stable with the Fermi level between about -1.6 and 4.7 eV on HSE06's scale below. No charge past ±4 was tried, nor past ±2 in a cell that differs from the clean one only by an O atom or an added H. r²SCAN relaxed the likeliest forms, and some that were built by rule, with the charge +4, +3, +2, +1, 0, −1, −2, −3 or −4. In each charge that it held, it also relaxed any new form among the lowest two that another learned potential found from those forms and 32 or more distortions. That search had two rounds, whose starts and forms are counted together, repeats included. The second had more and other distortions, and handed up to twice as many forms to r²SCAN. In the end each charge's Gaussian was moved across the layers from the defect's centre, by its fitted dipole over that charge and by 4 Å at most. The dipole was fitted again there, and that correction is the one used unless it gave a lower energy. The forms were then ranked again. HSE06 relaxed the lowest of them and further starts, with the charge +2, +1, 0, −1, −2, −3 or −4. Each charge's lowest state was then solved again, in every functional, with a free spin and a search for lower electronic states. A charge counts only if it stays at the defect. Its periodic images are removed by this study's own solution of Komsa and Pasquarello's model, with a Gaussian charge and a fitted dipole between layers of calculated permittivity, lined up at the far atoms. As a check, HSE06 relaxed each state again in a cell of twice the area, without that search. A layer's band edges are calculated apart, in the same functional on a k-mesh, and lined up by the potential at its inner atoms. They are the bulk material's, and lack a thin layer's confinement, though a monolayer's are those of the lone sheet. A crystal's have r²SCAN's shift from spin–orbit coupling, which nothing else has, and a glass's lie in the tails of its bands. No energy has vibrations or temperature.", "known_errors": "Against 10 measured levels of dangling bonds at Si and SiC under SiO₂, HSE06 was 0.58 eV off on average (28% of the gap). That failed our check, as it did no better between like cases than predicting no change. On Si its +1/0 levels were on average 0.31 eV too low (28%), and its 0/−1 levels 0.13 eV too high (12%). On SiC those of a C adatom over a second-layer C, which may not be the measured centre, were 2.01 eV too high (62%). On the hollow site, which was tried afterwards, its +1/0 level was 0.43 eV too low (13%), and its 0/−1 level 0.92 eV too high (28%). Against 46 measured levels of main-group defects in bulk crystals, placed in the middle of such stacks' channels, HSE06 gave a value for 43, and was 0.13 eV off on average (7% of the gap). That missed our marks, but beat predicting no change between like cases. Against 24 measured levels of transition metals placed likewise, HSE06 was 0.18 eV off on average (13% of the gap). That passed our check. Against 9 measured levels in insulators, which are less surely assigned, HSE06 gave a value for 7, and was 0.54 eV off on average (8% of the insulator's calculated gap), mostly too low. That missed our marks, but beat predicting no change between like cases. Against 36 measured valence offsets at insulators, HSE06 was 0.73 eV off on average (36% of their size), mostly too low. That missed our marks, but beat predicting no change between like cases. HSE06's isotropic hyperfine couplings were a median of 22% from 9 measured ones. That missed our marks, but beat predicting no change between like cases. A 4×4 k-mesh moved r²SCAN's formation energies of seven defects by up to 0.03 eV (about 1%) in a stack on Si that is 12 Å wide, and a Si vacancy's by 0.18 eV (about 5%) in one of 11 Å. The search for forms had one round unless the method says two, and it can miss a lower one, above all in a glass. After one round, a harder search put some charge over 0.1 eV lower in r²SCAN in 18 of 70 random defects, by 0.55 eV on average (19% of those formation energies) and up to 1.3. After two, a third round did so in 8 of 50 others, by 0.47 eV on average (23% of those formation energies) and up to 1.0. A state with fewer than two unpaired electrons had our DFT code's light search for lower electronic states, and its standard one lowered none of 180 such states. In 139 defects, VASP's r²SCAN levels on the same structures differed by 0.02 eV on average (0.8% of the first layer's HSE06 gap).", "notes": ["In HSE06's charge +2 and +1 a neighbouring C has moved into the vacant site and left its own, which makes another defect. So a level between such a charge and another joins two different defects.", "In HSE06 these atoms have left their sites in the clean stack, by up to 2.1 Å: in charge +2 and +1, O270; in charge 0, −1 and −2, C4. The energies and levels of such a charge include that rearrangement.", "At a level outside the gap of 4H-SiC, one of the two charges would in time give its carrier to those bands. It stays at the defect here, since this thin cell's gap is wider or its own atoms hold it."], "conventions": "Edges, levels and orbitals count from each functional's own valence edge of 4H-SiC, where that layer comes nearest to the defect. A formation energy has the Fermi level there, and exchanges atoms with Si. A solid element has its r²SCAN structure, a dense k-mesh, and no spin unless it's Cr, Mn, Fe, Co or Ni. Atoms keep their numbers in the clean stack. The near atoms' places count from the defect's centre, with z across the layers. Each is at its periodic image nearest that, so a bond may cross the cell's edge. An IAO charge is an atom's charge in our DFT code's intrinsic atomic orbitals. A distortion includes any shift of whole layers against each other, which so small a cell can exaggerate.", "the_site_in_the_clean_stack_in_HSE06": {"atoms": [{"atom": "Si30", "bonds_angstrom": ["N 1.792", "N 1.799", "C 1.912", "C 1.940"], "bond_angles_degrees": [103.4, 104.9, 106.0, 109.8, 113.4, 118.1], "iao_charge": 1.24}], "distances_between_its_neighbours_angstrom": [2.91, 2.94, 3.05, 3.08, 3.08, 3.13]}, "band_edges_eV": {"HSE06": {"4H-SiC": {"valence": 0.0, "conduction": 3.13}, "amorphous SiO₂": {"valence": -2.28, "conduction": 5.19}}, "HISS": {"4H-SiC": {"valence": 0.0, "conduction": 3.67}, "amorphous SiO₂": {"valence": -2.63, "conduction": 5.91}}, "TASK": {"4H-SiC": {"valence": 0.0, "conduction": 2.96}, "amorphous SiO₂": {"valence": -2.11, "conduction": 6.39}}, "r²SCAN": {"4H-SiC": {"valence": 0.0, "conduction": 2.6}, "amorphous SiO₂": {"valence": -1.85, "conduction": 4.51}}, "G₀W₀ from HSE06, in the bulk crystal, on HSE06's scale, with no like correction to the defect's levels": {"known_error": "G₀W₀'s edges aren't shown to be better than the hybrids'. It has no vertex terms or vibrations, its gap of Si is 1.41 eV, or 26% over the 1.12 measured at room temperature, and a start from r²SCAN made seven crystals' gaps 6 to 15% narrower.", "4H-SiC": {"valence": -0.68, "conduction": 3.01}}}, "lowest held charges as the Fermi level rises through the gap of 4H-SiC": {"HSE06": ["+2", "0", "−1", "−2"], "HISS": ["+2", "0", "−1", "−2"], "TASK": ["+2", "0", "−1", "−2", "−3"], "r²SCAN": ["+2", "0", "−1", "−2"]}, "charge_transition_levels": [{"charges": "+2/+1", "eV": {"HSE06": 1.65, "HISS": 1.86, "TASK": 1.39, "r²SCAN": 1.22}, "against 4H-SiC": {"in the gap": ["HSE06", "HISS", "TASK", "r²SCAN"]}, "in_HSE06": {"both_charges_can_be_the_lowest": false, "mass_weighted_distortion_angstrom_root_u": 1.0, "from the edges of 4H-SiC, eV": {"over_valence": 1.65, "under_conduction": 1.49}, "from the edges of amorphous SiO₂, eV": {"over_valence": 3.93, "under_conduction": 3.54}, "at the fixed atoms of charge +2": {"vertical_level_eV": 2.18, "relaxation_energy_eV": 0.54}, "at the fixed atoms of charge +1": {"vertical_level_eV": 0.88}, "eV in a cell of twice the area": 1.52}}, {"charges": "+2/0", "eV": {"HSE06": 1.48, "HISS": 1.72, "TASK": 1.07, "r²SCAN": 0.99}, "against 4H-SiC": {"in the gap": ["HSE06", "HISS", "TASK", "r²SCAN"]}, "in_HSE06": {"both_charges_can_be_the_lowest": true, "mass_weighted_distortion_angstrom_root_u": 13.8, "note": "The two charges differ in their bonds, so the distortion and any relaxation energy include that rebonding, which may have a barrier.", "from the edges of 4H-SiC, eV": {"over_valence": 1.48, "under_conduction": 1.66}, "from the edges of amorphous SiO₂, eV": {"over_valence": 3.76, "under_conduction": 3.71}, "eV in a cell of twice the area": 1.44}}, {"charges": "+1/0", "eV": {"HSE06": 1.31, "HISS": 1.58, "TASK": 0.74, "r²SCAN": 0.75}, "against 4H-SiC": {"in the gap": ["HSE06", "HISS", "TASK", "r²SCAN"]}, "in_HSE06": {"both_charges_can_be_the_lowest": false, "mass_weighted_distortion_angstrom_root_u": 13.7, "note": "The two charges differ in their bonds, so the distortion and any relaxation energy include that rebonding, which may have a barrier.", "from the edges of 4H-SiC, eV": {"over_valence": 1.31, "under_conduction": 1.83}, "from the edges of amorphous SiO₂, eV": {"over_valence": 3.59, "under_conduction": 3.88}, "at the fixed atoms of charge 0": {"vertical_level_eV": 0.04, "relaxation_energy_eV": 1.27}, "eV in a cell of twice the area": 1.36}}, {"charges": "0/−1", "eV": {"HSE06": 2.2, "HISS": 2.45, "TASK": 1.89, "r²SCAN": 1.76}, "against 4H-SiC": {"in the gap": ["HSE06", "HISS", "TASK", "r²SCAN"]}, "in_HSE06": {"both_charges_can_be_the_lowest": true, "mass_weighted_distortion_angstrom_root_u": 1.3, "from the edges of 4H-SiC, eV": {"over_valence": 2.2, "under_conduction": 0.94}, "from the edges of amorphous SiO₂, eV": {"over_valence": 4.48, "under_conduction": 2.99}, "at the fixed atoms of charge 0": {"vertical_level_eV": 2.88, "relaxation_energy_eV": 0.68}, "at the fixed atoms of charge −1": {"vertical_level_eV": 1.49, "relaxation_energy_eV": 0.71}, "eV in a cell of twice the area": 2.15}}, {"charges": "−1/−2", "eV": {"HSE06": 3.02, "HISS": 3.48, "TASK": 2.75, "r²SCAN": 2.6}, "against 4H-SiC": {"in the gap": ["HSE06", "HISS", "TASK", "r²SCAN"]}, "in_HSE06": {"both_charges_can_be_the_lowest": true, "mass_weighted_distortion_angstrom_root_u": 1.3, "from the edges of 4H-SiC, eV": {"over_valence": 3.02, "under_conduction": 0.12}, "from the edges of amorphous SiO₂, eV": {"over_valence": 5.3, "under_conduction": 2.17}, "at the fixed atoms of charge −1": {"vertical_level_eV": 3.62, "relaxation_energy_eV": 0.61}, "at the fixed atoms of charge −2": {"vertical_level_eV": 2.4, "relaxation_energy_eV": 0.62}, "eV in a cell of twice the area": 2.92}}, {"charges": "−2/−3", "eV": {"HSE06": 3.55, "HISS": 3.68, "TASK": 2.87, "r²SCAN": 2.91}, "against 4H-SiC": {"over the conduction edge": ["HSE06", "HISS", "r²SCAN"], "in the gap": ["TASK"]}, "in_HSE06": {"both_charges_can_be_the_lowest": true, "mass_weighted_distortion_angstrom_root_u": 10.7, "note": "The two charges differ in their bonds, so the distortion and any relaxation energy include that rebonding, which may have a barrier.", "from the edges of 4H-SiC, eV": {"over_valence": 3.55, "under_conduction": -0.42}, "from the edges of amorphous SiO₂, eV": {"over_valence": 5.83, "under_conduction": 1.64}, "at the fixed atoms of charge −3": {"vertical_level_eV": 2.28, "relaxation_energy_eV": 1.27}, "eV in a cell of twice the area": 3.61}}, {"charges": "−3/−4", "eV": {"HSE06": 4.2, "HISS": 4.73, "TASK": 3.94, "r²SCAN": 3.57}, "against 4H-SiC": {"over the conduction edge": ["HSE06", "HISS", "TASK", "r²SCAN"]}, "in_HSE06": {"both_charges_can_be_the_lowest": true, "mass_weighted_distortion_angstrom_root_u": 1.5, "from the edges of 4H-SiC, eV": {"over_valence": 4.2, "under_conduction": -1.06}, "from the edges of amorphous SiO₂, eV": {"over_valence": 6.48, "under_conduction": 0.99}, "at the fixed atoms of charge −4": {"vertical_level_eV": 3.54, "relaxation_energy_eV": 0.65}, "eV in a cell of twice the area": 4.13}}], "U = E(q+1) + E(q−1) − 2E(q), in eV, by q": {"+1": {"HSE06": -0.34, "HISS": -0.28, "TASK": -0.64, "r²SCAN": -0.47}, "0": {"HSE06": 0.89, "HISS": 0.86, "TASK": 1.15, "r²SCAN": 1.01}, "−1": {"HSE06": 0.82, "HISS": 1.03, "TASK": 0.86, "r²SCAN": 0.84}, "−2": {"HSE06": 0.53, "HISS": 0.21, "TASK": 0.12, "r²SCAN": 0.31}, "−3": {"HSE06": 0.65, "HISS": 1.04, "TASK": 1.07, "r²SCAN": 0.66}}, "charge_states": [{"charge": "+2", "formation_energy_eV": {"HSE06": 1.75, "HISS": 1.62, "r²SCAN": 2.63}, "in_HSE06": {"net_spin_moment_mu_B": 0, "atoms": [{"atom": "N15", "bonds_angstrom": {"C4": 1.43, "Si29": 1.874, "Si28": 1.939}, "bond_angles_degrees": [109.9, 110.8, 122.6], "iao_charge": -0.7, "iao_charge_in_the_clean_stack": -1.03}, {"atom": "N1", "bonds_angstrom": {"C4": 1.423, "Si24": 1.865, "Si16": 1.972}, "bond_angles_degrees": [109.1, 109.9, 124.1], "iao_charge": -0.69, "iao_charge_in_the_clean_stack": -1.03}, {"atom": "C45", "bonds_angstrom": {"C4": 1.48, "Si52": 1.945, "Si59": 1.946, "Si60": 2.005}, "bond_angles_degrees": [92.9, 104.3, 105.7, 105.9, 122.3, 122.5], "iao_charge": -0.72, "iao_charge_in_the_clean_stack": -1.08}, {"atom": "C4", "bonds_angstrom": {"N1": 1.423, "N15": 1.43, "C45": 1.48}, "bond_angles_degrees": [118.2, 118.4, 122.0], "iao_charge": 0.37, "iao_charge_in_the_clean_stack": -0.52}, {"atom": "Si18", "bonds_angstrom": {"O270": 1.683, "N14": 1.807, "C33": 1.866, "C3": 1.898}, "bond_angles_degrees": [102.4, 105.2, 106.6, 110.5, 114.2, 117.6], "iao_charge": 1.37, "iao_charge_in_the_clean_stack": 1.15}, {"atom": "Si21", "bonds_angstrom": {"O270": 1.681, "N11": 1.798, "C36": 1.859, "C8": 1.913}, "bond_angles_degrees": [103.2, 103.2, 106.7, 111.5, 112.9, 119.6], "iao_charge": 1.36, "iao_charge_in_the_clean_stack": 1.11}, {"atom": "O270", "bonds_angstrom": {"Si21": 1.681, "Si18": 1.683}, "bond_angles_degrees": [126.0], "iao_charge": -0.88, "iao_charge_in_the_clean_stack": -0.66}, {"atom": "Si196", "bonds_angstrom": {"O277": 1.563, "O252": 1.572, "O271": 1.609, "O244": 1.816}, "bond_angles_degrees": [86.7, 99.4, 107.4, 117.6, 119.4, 123.2], "iao_charge": 1.85, "iao_charge_in_the_clean_stack": 1.8}], "distances_across_the_defect_angstrom": {"N1–C4": 1.42, "N15–C4": 1.43, "C45–C4": 1.48, "N1–C45": 2.49, "N15–N1": 2.5, "N15–C45": 2.5}, "new_bonds_angstrom": {"N1–C4": 1.42, "C4–N15": 1.43, "C4–C45": 1.48, "Si18–O270": 1.68, "Si21–O270": 1.68, "Si196–O244": 1.82}, "broken_bonds_angstrom": {"C4–Si18": 3.59, "C4–Si21": 3.58, "C4–O270": 2.77, "Si196–O270": 4.52}, "largest_move_of_a_host_atom_angstrom": {"within 5 Å": 2.52, "beyond": 1.35}, "localised_orbitals": [{"eV": 1.97, "spin": "both", "filling": 0.0, "share_on_the_near_atoms": 0.79, "largest_shares": {"C4": 0.3, "N1": 0.08, "N15": 0.08, "C45": 0.07}}], "included_correction_for_periodic_images_eV": 0.41, "near_atoms_angstrom": {"C4": [-0.31, 0.37, 0.43], "N15": [-1.45, -0.27, -0.16], "N1": [0.29, 1.52, -0.16], "C45": [0.05, 0.02, 1.82], "O270": [1.6, -1.47, -0.36], "Si28": [-1.9, -2.13, 0.18], "Si16": [2.16, 2.07, 0.16], "Si29": [-2.97, 0.82, 0.04], "Si24": [-0.85, 2.98, 0.04], "Si18": [1.0, -2.96, 0.12], "Si59": [-0.37, -1.72, 2.6], "Si21": [3.06, -0.79, 0.13], "Si60": [-1.28, 1.3, 2.6], "Si52": [1.77, 0.49, 2.59], "N14": [-0.71, -3.35, -0.32], "N11": [3.44, 0.91, -0.31], "C44": [-2.95, 0.79, 1.93], "C6": [-2.55, 2.53, -0.72], "C33": [0.94, -2.94, 1.98], "C36": [3.04, -0.76, 1.99], "O271": [-0.8, -2.45, -3.4], "C3": [2.27, -4.23, -0.49], "C8": [4.36, -2.0, -0.59], "Si196": [0.18, -3.47, -4.16], "O277": [1.54, -2.96, -4.73], "O252": [0.2, -4.8, -3.32], "O244": [-0.87, -3.24, -5.62]}}, "change of HSE06's formation energy in a cell of twice the area, eV": 0.12, "higher_forms_without_the_electronic_search": {"r²SCAN": [{"eV_higher": 0.91, "net_spin_moment_mu_B": 0, "new_bonds_angstrom": {"N1–C4": 1.44, "C4–N15": 1.43, "C4–C45": 1.48, "Si18–O270": 1.67}, "broken_bonds_angstrom": {"C4–Si18": 3.74, "C4–Si21": 3.8, "C4–O270": 3.39}}]}}, {"charge": "+1", "formation_energy_eV": {"HSE06": 3.39, "HISS": 3.47, "r²SCAN": 3.85}, "in_HSE06": {"net_spin_moment_mu_B": 1, "atoms": [{"atom": "N15", "bonds_angstrom": {"C4": 1.49, "Si29": 1.829, "Si28": 1.863}, "bond_angles_degrees": [104.6, 112.5, 123.0], "iao_charge": -0.74, "iao_charge_in_the_clean_stack": -1.03}, {"atom": "N1", "bonds_angstrom": {"C4": 1.487, "Si24": 1.82, "Si16": 1.883}, "bond_angles_degrees": [103.4, 112.0, 124.6], "iao_charge": -0.74, "iao_charge_in_the_clean_stack": -1.03}, {"atom": "C45", "bonds_angstrom": {"C4": 1.527, "Si60": 1.907, "Si52": 1.921, "Si59": 1.922}, "bond_angles_degrees": [93.3, 103.9, 108.0, 108.2, 120.9, 121.0], "iao_charge": -0.77, "iao_charge_in_the_clean_stack": -1.08}, {"atom": "C4", "bonds_angstrom": {"N1": 1.487, "N15": 1.49, "C45": 1.527}, "bond_angles_degrees": [118.1, 118.2, 123.3], "iao_charge": 0.15, "iao_charge_in_the_clean_stack": -0.52}, {"atom": "Si18", "bonds_angstrom": {"O270": 1.68, "N14": 1.803, "C33": 1.866, "C3": 1.902}, "bond_angles_degrees": [102.5, 104.6, 106.8, 110.4, 114.0, 118.2], "iao_charge": 1.37, "iao_charge_in_the_clean_stack": 1.15}, {"atom": "Si21", "bonds_angstrom": {"O270": 1.678, "N11": 1.794, "C36": 1.861, "C8": 1.917}, "bond_angles_degrees": [102.8, 103.4, 106.8, 111.2, 112.7, 120.2], "iao_charge": 1.36, "iao_charge_in_the_clean_stack": 1.11}, {"atom": "O270", "bonds_angstrom": {"Si21": 1.678, "Si18": 1.68}, "bond_angles_degrees": [126.6], "iao_charge": -0.88, "iao_charge_in_the_clean_stack": -0.66}, {"atom": "Si196", "bonds_angstrom": {"O277": 1.564, "O252": 1.566, "O271": 1.607, "O244": 1.828}, "bond_angles_degrees": [86.4, 98.5, 108.1, 118.2, 119.1, 123.0], "iao_charge": 1.85, "iao_charge_in_the_clean_stack": 1.8}], "distances_across_the_defect_angstrom": {"N1–C4": 1.49, "N15–C4": 1.49, "C45–C4": 1.53, "N1–C45": 2.58, "N15–C45": 2.59, "N15–N1": 2.62}, "new_bonds_angstrom": {"N1–C4": 1.49, "C4–N15": 1.49, "C4–C45": 1.53, "Si18–O270": 1.68, "Si21–O270": 1.68, "Si196–O244": 1.83}, "broken_bonds_angstrom": {"C4–Si18": 3.64, "C4–Si21": 3.63, "C4–O270": 2.84, "Si196–O270": 4.51}, "largest_move_of_a_host_atom_angstrom": {"within 5 Å": 2.56, "beyond": 1.34}, "hirshfeld_spins": {"C4": 0.43}, "hyperfine_couplings_MHz": [{"atom": "C4", "isotope": "C-13", "isotropic": 102.6, "principal_values": [38.6, 39.3, 229.9]}, {"atom": "Si29", "isotope": "Si-29", "isotropic": -76.5, "principal_values": [-82.9, -73.7, -73.0]}, {"atom": "Si60", "isotope": "Si-29", "isotropic": -50.4, "principal_values": [-56.5, -48.7, -46.1]}, {"atom": "C45", "isotope": "C-13", "isotropic": -20.4, "principal_values": [-24.8, -22.8, -13.7]}], "localised_orbitals": [{"eV": 1.08, "spin": "up", "filling": 1.0, "share_on_the_near_atoms": 0.81, "largest_shares": {"C4": 0.35, "N1": 0.09, "N15": 0.09, "C45": 0.08}}, {"eV": 2.92, "spin": "down", "filling": 0.0, "share_on_the_near_atoms": 0.67, "largest_shares": {"C4": 0.25, "N1": 0.05, "N15": 0.05, "Si29": 0.04}}], "included_correction_for_periodic_images_eV": 0.16, "near_atoms_angstrom": {"C4": [-0.35, 0.4, 0.43], "N15": [-1.49, -0.32, -0.2], "N1": [0.34, 1.56, -0.21], "C45": [0.01, 0.05, 1.87], "O270": [1.62, -1.48, -0.36], "Si28": [-1.88, -2.1, 0.15], "Si16": [2.13, 2.05, 0.13], "Si29": [-2.93, 0.78, 0.06], "Si24": [-0.81, 2.94, 0.06], "Si59": [-0.36, -1.69, 2.59], "Si18": [1.0, -2.96, 0.12], "Si52": [1.74, 0.49, 2.58], "Si60": [-1.26, 1.28, 2.6], "Si21": [3.07, -0.79, 0.13], "N14": [-0.7, -3.37, -0.32], "N11": [3.45, 0.91, -0.31], "C44": [-2.95, 0.79, 1.95], "C6": [-2.53, 2.51, -0.71], "C33": [0.94, -2.94, 1.99], "C36": [3.05, -0.76, 1.99], "O271": [-0.79, -2.45, -3.4], "C3": [2.28, -4.24, -0.48], "C8": [4.37, -2.0, -0.58], "Si196": [0.18, -3.49, -4.14], "O277": [1.53, -2.97, -4.74], "O252": [0.2, -4.82, -3.32], "O244": [-0.87, -3.24, -5.61]}}, "change of HSE06's formation energy in a cell of twice the area, eV": -0.01, "higher_forms_without_the_electronic_search": {"r²SCAN": [{"eV_higher": 0.09, "net_spin_moment_mu_B": 1, "new_bonds_angstrom": {"N1–C4": 1.44, "C4–N15": 1.44, "C4–C45": 1.49, "Si18–O270": 1.67}, "broken_bonds_angstrom": {"C4–Si18": 3.71, "C4–Si21": 3.59, "C4–O270": 3.45}}, {"eV_higher": 0.52, "net_spin_moment_mu_B": 1, "new_bonds_angstrom": {"N1–C4": 1.33, "C4–C45": 1.44, "Si18–O270": 1.69, "Si21–O270": 1.68, "Si196–O244": 1.83}, "broken_bonds_angstrom": {"C4–Si18": 3.84, "C4–Si21": 3.55, "C4–O270": 2.92, "Si196–O270": 4.49}}, {"eV_higher": 0.57, "net_spin_moment_mu_B": 1, "new_bonds_angstrom": {"N1–C4": 1.35, "C4–C45": 1.47, "Si18–O270": 1.67}, "broken_bonds_angstrom": {"C4–Si18": 3.65, "C4–Si21": 2.39, "C4–O270": 3.32}}, {"eV_higher": 0.68, "net_spin_moment_mu_B": 1, "new_bonds_angstrom": {"N1–C4": 1.3, "C4–C45": 1.41, "Si18–O270": 1.68, "Si21–O270": 1.69, "Si196–O244": 1.83}, "broken_bonds_angstrom": {"C4–Si18": 3.66, "C4–Si21": 2.99, "C4–O270": 2.61, "Si196–O270": 4.44}}, {"eV_higher": 1.46, "net_spin_moment_mu_B": 1, "new_bonds_angstrom": {"N1–C4": 1.28, "N1–Si21": 1.83, "C4–N15": 1.63, "C4–C45": 1.49, "Si18–O270": 1.66}, "broken_bonds_angstrom": {"N1–Si16": 2.82, "N1–Si24": 3.9, "C4–Si18": 3.14, "C4–Si21": 2.9, "C4–O270": 3.13}}, {"eV_higher": 1.84, "net_spin_moment_mu_B": 1, "new_bonds_angstrom": {"N1–C4": 1.37, "C4–C45": 1.47, "Si18–Si196": 2.5, "Si21–O270": 1.74}, "broken_bonds_angstrom": {"C4–Si18": 3.63, "C4–Si21": 2.72, "Si196–O270": 3.72}}]}}, {"charge": "0", "formation_energy_eV": {"HSE06": 4.7, "HISS": 5.06, "r²SCAN": 4.61}, "in_HSE06": {"net_spin_moment_mu_B": 0, "atoms": [{"atom": "N15", "bonds_angstrom": {"Si29": 1.653, "Si28": 1.663}, "bond_angles_degrees": [124.9], "iao_charge": -1.15, "iao_charge_in_the_clean_stack": -1.03}, {"atom": "N1", "bonds_angstrom": {"C4": 1.342, "Si16": 1.83, "Si24": 1.956}, "bond_angles_degrees": [97.2, 115.7, 126.9], "iao_charge": -0.59, "iao_charge_in_the_clean_stack": -1.03}, {"atom": "C45", "bonds_angstrom": {"C4": 1.468, "Si60": 1.939, "Si59": 1.952, "Si52": 1.974}, "bond_angles_degrees": [86.9, 104.4, 106.1, 108.1, 118.8, 128.4], "iao_charge": -0.71, "iao_charge_in_the_clean_stack": -1.08}, {"atom": "C4", "bonds_angstrom": {"N1": 1.342, "C45": 1.468}, "bond_angles_degrees": [126.3], "iao_charge": 0.07, "iao_charge_in_the_clean_stack": -0.52}, {"atom": "Si18", "bonds_angstrom": {"O270": 1.672, "N14": 1.772, "C3": 1.893, "C33": 1.956}, "bond_angles_degrees": [96.4, 98.4, 101.2, 102.1, 127.2, 136.2], "iao_charge": 1.34, "iao_charge_in_the_clean_stack": 1.15}, {"atom": "Si21", "bonds_angstrom": {"N11": 1.747, "C36": 1.841, "C8": 2.002}, "bond_angles_degrees": [105.1, 108.8, 111.9], "iao_charge": 1.03, "iao_charge_in_the_clean_stack": 1.11}, {"atom": "O270", "bonds_angstrom": {"Si196": 1.653, "Si18": 1.672}, "bond_angles_degrees": [115.0], "iao_charge": -0.9, "iao_charge_in_the_clean_stack": -0.66}], "distances_across_the_defect_angstrom": {"N1–C4": 1.34, "C45–C4": 1.47, "N1–C45": 2.51, "N15–C4": 3.12, "N15–C45": 3.21, "N15–N1": 3.45}, "new_bonds_angstrom": {"N1–C4": 1.34, "C4–C45": 1.47, "Si18–O270": 1.67}, "broken_bonds_angstrom": {"C4–Si18": 3.67, "C4–Si21": 2.39, "C4–O270": 3.36}, "largest_move_of_a_host_atom_angstrom": {"within 5 Å": 2.13, "beyond": 0.23}, "localised_orbitals": [{"eV": -0.09, "spin": "both", "filling": 1.0, "share_on_the_near_atoms": 0.47, "largest_shares": {"N15": 0.33, "C10": 0.08, "O233": 0.05}}, {"eV": 0.27, "spin": "both", "filling": 1.0, "share_on_the_near_atoms": 0.68, "largest_shares": {"N15": 0.52}}, {"eV": 2.71, "spin": "both", "filling": 0.0, "share_on_the_near_atoms": 0.75, "largest_shares": {"C4": 0.3, "N1": 0.11, "C45": 0.07, "Si21": 0.06}}, {"eV": 3.47, "spin": "both", "filling": 0.0, "share_on_the_near_atoms": 0.58, "largest_shares": {"Si21": 0.21, "C4": 0.16, "C8": 0.07, "N1": 0.04}}], "included_correction_for_periodic_images_eV": 0.0, "near_atoms_angstrom": {"C4": [0.78, 0.39, 0.53], "N1": [0.64, 1.55, -0.12], "C45": [0.15, 0.04, 1.81], "N15": [-1.97, -0.67, -0.49], "O270": [0.96, -2.27, -1.5], "Si24": [-0.8, 2.86, 0.09], "Si29": [-2.96, 0.58, -0.06], "Si21": [2.97, -0.53, 0.22], "Si59": [-0.32, -1.74, 2.48], "Si60": [-1.22, 1.2, 2.54], "Si28": [-2.12, -2.23, 0.06], "Si16": [2.33, 2.18, 0.15], "Si52": [1.87, 0.5, 2.66], "Si18": [0.78, -3.22, -0.13], "C6": [-2.5, 2.42, -0.72], "C44": [-2.91, 0.73, 1.9], "C33": [0.95, -2.94, 1.8], "N11": [3.56, 1.03, -0.29], "N14": [-0.94, -3.59, -0.3], "C36": [3.1, -0.75, 2.04], "Si196": [0.46, -2.99, -2.9], "C8": [4.13, -1.95, -0.57], "C3": [2.24, -4.37, -0.47]}}, "change of HSE06's formation energy in a cell of twice the area, eV": 0.04, "higher_forms_without_the_electronic_search": {"r²SCAN": [{"eV_higher": 0.64, "net_spin_moment_mu_B": 0, "new_bonds_angstrom": {"N1–C4": 1.46, "C4–N15": 1.46, "C4–C45": 1.5, "Si18–O270": 1.69}, "broken_bonds_angstrom": {"C4–Si18": 3.55, "C4–Si21": 3.43, "C4–O270": 3.58}}, {"eV_higher": 0.95, "net_spin_moment_mu_B": 0, "new_bonds_angstrom": {"N1–C4": 1.19, "N1–Si21": 1.81, "C4–C45": 1.38, "Si18–O270": 1.67}, "broken_bonds_angstrom": {"N1–Si16": 2.82, "N1–Si24": 3.94, "C4–Si18": 3.14, "C4–Si21": 2.69, "C4–O270": 3.2}}, {"eV_higher": 1.13, "net_spin_moment_mu_B": 0, "new_bonds_angstrom": {"N1–C4": 1.28, "N1–Si21": 1.81, "C4–N15": 1.62, "C4–C45": 1.5, "Si18–O270": 1.67}, "broken_bonds_angstrom": {"N1–Si16": 2.88, "N1–Si24": 3.82, "C4–Si18": 3.08, "C4–Si21": 2.9, "C4–O270": 3.18}}, {"eV_higher": 1.16, "net_spin_moment_mu_B": 0, "new_bonds_angstrom": {"N1–C4": 1.37, "C4–C45": 1.48, "Si18–Si196": 2.49, "Si21–O270": 1.74}, "broken_bonds_angstrom": {"C4–Si18": 3.61, "C4–Si21": 2.73, "Si196–O270": 3.7}}, {"eV_higher": 2.86, "net_spin_moment_mu_B": 0}]}}, {"charge": "−1", "formation_energy_eV": {"HSE06": 6.9, "HISS": 7.5, "r²SCAN": 6.36}, "in_HSE06": {"net_spin_moment_mu_B": 1, "atoms": [{"atom": "N15", "bonds_angstrom": {"Si29": 1.651, "Si28": 1.659}, "bond_angles_degrees": [125.3], "iao_charge": -1.14, "iao_charge_in_the_clean_stack": -1.03}, {"atom": "N1", "bonds_angstrom": {"C4": 1.446, "Si16": 1.767, "Si24": 1.86}, "bond_angles_degrees": [93.7, 116.5, 128.7], "iao_charge": -0.72, "iao_charge_in_the_clean_stack": -1.03}, {"atom": "C45", "bonds_angstrom": {"C4": 1.547, "Si52": 1.888, "Si60": 1.92, "Si59": 1.927}, "bond_angles_degrees": [87.9, 103.4, 108.6, 108.8, 120.6, 125.0], "iao_charge": -0.76, "iao_charge_in_the_clean_stack": -1.08}, {"atom": "C4", "bonds_angstrom": {"N1": 1.446, "C45": 1.547, "Si21": 2.156}, "bond_angles_degrees": [114.3, 115.6, 119.9], "iao_charge": -0.16, "iao_charge_in_the_clean_stack": -0.52}, {"atom": "Si18", "bonds_angstrom": {"O270": 1.674, "N14": 1.775, "C3": 1.893, "C33": 1.959}, "bond_angles_degrees": [95.8, 98.3, 100.9, 102.1, 126.7, 137.7], "iao_charge": 1.34, "iao_charge_in_the_clean_stack": 1.15}, {"atom": "O270", "bonds_angstrom": {"Si196": 1.641, "Si18": 1.674}, "bond_angles_degrees": [115.8], "iao_charge": -0.9, "iao_charge_in_the_clean_stack": -0.66}], "distances_across_the_defect_angstrom": {"N1–C4": 1.45, "C45–C4": 1.55, "N1–C45": 2.59, "N15–C4": 3.2, "N15–C45": 3.3, "N15–N1": 3.51}, "new_bonds_angstrom": {"N1–C4": 1.45, "C4–C45": 1.55, "Si18–O270": 1.67}, "broken_bonds_angstrom": {"C4–Si18": 3.58, "C4–O270": 3.29}, "largest_move_of_a_host_atom_angstrom": {"within 5 Å": 2.03, "beyond": 0.23}, "hirshfeld_spins": {"C4": 0.47, "N1": 0.1}, "hyperfine_couplings_MHz": [{"atom": "C4", "isotope": "C-13", "isotropic": 137.9, "principal_values": [78.4, 81.9, 253.5]}, {"atom": "Si52", "isotope": "Si-29", "isotropic": -35.0, "principal_values": [-40.5, -33.5, -31.0]}, {"atom": "Si21", "isotope": "Si-29", "isotropic": 30.8, "principal_values": [25.5, 29.3, 37.5]}, {"atom": "Si16", "isotope": "Si-29", "isotropic": -22.6, "principal_values": [-27.7, -20.7, -19.4]}], "localised_orbitals": [{"eV": 0.37, "spin": "down", "filling": 1.0, "share_on_the_near_atoms": 0.63, "largest_shares": {"N15": 0.46, "C10": 0.08}}, {"eV": 0.73, "spin": "up", "filling": 1.0, "share_on_the_near_atoms": 0.69, "largest_shares": {"N15": 0.53}}, {"eV": 0.74, "spin": "down", "filling": 1.0, "share_on_the_near_atoms": 0.69, "largest_shares": {"N15": 0.53}}, {"eV": 1.7, "spin": "up", "filling": 1.0, "share_on_the_near_atoms": 0.81, "largest_shares": {"C4": 0.38, "N1": 0.15, "C45": 0.08}}, {"eV": 3.5, "spin": "down", "filling": 0.0, "share_on_the_near_atoms": 0.67, "largest_shares": {"C4": 0.24, "Si21": 0.1, "N1": 0.06, "Si52": 0.04}}], "included_correction_for_periodic_images_eV": 0.11, "near_atoms_angstrom": {"C4": [0.87, 0.32, 0.48], "N1": [0.65, 1.59, -0.17], "C45": [0.2, 0.03, 1.84], "N15": [-2.0, -0.68, -0.5], "Si24": [-0.74, 2.8, 0.07], "Si21": [2.86, -0.47, 0.23], "O270": [0.95, -2.29, -1.52], "Si60": [-1.18, 1.18, 2.52], "Si29": [-2.96, 0.58, -0.06], "Si59": [-0.32, -1.71, 2.47], "Si28": [-2.13, -2.23, 0.07], "Si16": [2.28, 2.18, 0.18], "Si52": [1.83, 0.51, 2.67], "Si18": [0.77, -3.2, -0.13], "C6": [-2.49, 2.41, -0.72], "C44": [-2.9, 0.73, 1.9], "C33": [0.95, -2.94, 1.81], "N14": [-0.95, -3.6, -0.3], "Si196": [0.45, -3.01, -2.91], "C3": [2.24, -4.36, -0.46]}}, "change of HSE06's formation energy in a cell of twice the area, eV": -0.01, "higher_forms_without_the_electronic_search": {"r²SCAN": [{"eV_higher": 0.71, "net_spin_moment_mu_B": 1, "new_bonds_angstrom": {"N1–C4": 1.5, "C4–N15": 1.51, "C4–C45": 1.54, "Si18–O270": 1.7}, "broken_bonds_angstrom": {"C4–Si18": 3.53, "C4–Si21": 3.49, "C4–O270": 3.69}}, {"eV_higher": 0.91, "net_spin_moment_mu_B": 1, "new_bonds_angstrom": {"C4–N15": 1.37, "C4–C45": 1.48, "Si18–O270": 1.69}, "broken_bonds_angstrom": {"C4–Si18": 2.62, "C4–Si21": 3.59, "C4–O270": 2.99}}, {"eV_higher": 0.95, "net_spin_moment_mu_B": 1, "new_bonds_angstrom": {"N1–C4": 1.37, "C4–C45": 1.5, "Si18–O270": 1.67}, "broken_bonds_angstrom": {"C4–Si18": 4.23, "C4–Si21": 3.74, "C4–O270": 4.0}}, {"eV_higher": 1.06, "net_spin_moment_mu_B": 1, "new_bonds_angstrom": {"N1–C4": 1.57, "C4–N15": 1.58, "C4–C45": 1.58, "Si18–O270": 1.68}, "broken_bonds_angstrom": {"C4–Si18": 4.0, "C4–Si21": 3.88, "C4–O270": 3.77}}, {"eV_higher": 1.38, "net_spin_moment_mu_B": 1, "new_bonds_angstrom": {"N1–C4": 1.42, "N1–Si21": 1.84, "C4–N15": 1.59, "C4–C45": 1.52, "Si18–O270": 1.67}, "broken_bonds_angstrom": {"N1–Si24": 3.35, "C4–Si18": 3.24, "C4–Si21": 2.98, "C4–O270": 3.1}}, {"eV_higher": 1.43, "net_spin_moment_mu_B": 1, "new_bonds_angstrom": {"N1–C4": 1.44, "C4–C45": 1.52, "Si18–Si196": 2.47, "Si21–O270": 1.71}, "broken_bonds_angstrom": {"C4–Si18": 3.55, "C4–Si21": 2.68, "Si196–O270": 3.59}}, {"eV_higher": 1.66, "net_spin_moment_mu_B": 1}]}}, {"charge": "−2", "formation_energy_eV": {"HSE06": 9.92, "HISS": 10.98, "r²SCAN": 8.96}, "in_HSE06": {"net_spin_moment_mu_B": 0, "atoms": [{"atom": "N15", "bonds_angstrom": {"Si29": 1.651, "Si28": 1.658}, "bond_angles_degrees": [125.5], "iao_charge": -1.15, "iao_charge_in_the_clean_stack": -1.03}, {"atom": "N1", "bonds_angstrom": {"C4": 1.504, "Si16": 1.745, "Si24": 1.804}, "bond_angles_degrees": [84.5, 118.5, 130.7], "iao_charge": -0.77, "iao_charge_in_the_clean_stack": -1.03}, {"atom": "C45", "bonds_angstrom": {"C4": 1.578, "Si52": 1.855, "Si60": 1.898, "Si59": 1.91}, "bond_angles_degrees": [81.1, 104.0, 109.6, 110.8, 121.4, 126.3], "iao_charge": -0.78, "iao_charge_in_the_clean_stack": -1.08}, {"atom": "C4", "bonds_angstrom": {"N1": 1.504, "C45": 1.578, "Si21": 1.987}, "bond_angles_degrees": [117.7, 119.3, 119.5], "iao_charge": -0.37, "iao_charge_in_the_clean_stack": -0.52}, {"atom": "Si18", "bonds_angstrom": {"O270": 1.679, "N14": 1.785, "C3": 1.897, "C33": 1.97}, "bond_angles_degrees": [95.3, 97.6, 100.7, 101.1, 125.2, 141.5], "iao_charge": 1.32, "iao_charge_in_the_clean_stack": 1.15}, {"atom": "O270", "bonds_angstrom": {"Si196": 1.625, "Si18": 1.679}, "bond_angles_degrees": [117.6], "iao_charge": -0.9, "iao_charge_in_the_clean_stack": -0.66}], "distances_across_the_defect_angstrom": {"N1–C4": 1.5, "C45–C4": 1.58, "N1–C45": 2.64, "N15–C45": 3.32, "N15–C4": 3.35, "N15–N1": 3.52}, "new_bonds_angstrom": {"N1–C4": 1.5, "C4–C45": 1.58, "Si18–O270": 1.68}, "broken_bonds_angstrom": {"C4–Si18": 3.61, "C4–O270": 3.43}, "largest_move_of_a_host_atom_angstrom": {"within 5 Å": 2.08, "beyond": 0.28}, "localised_orbitals": [{"eV": 0.8, "spin": "both", "filling": 1.0, "share_on_the_near_atoms": 0.66, "largest_shares": {"N15": 0.48, "C10": 0.07}}, {"eV": 1.18, "spin": "both", "filling": 1.0, "share_on_the_near_atoms": 0.69, "largest_shares": {"N15": 0.53}}, {"eV": 2.56, "spin": "both", "filling": 1.0, "share_on_the_near_atoms": 0.74, "largest_shares": {"C4": 0.31, "N1": 0.1, "Si21": 0.08, "C45": 0.06}}], "included_correction_for_periodic_images_eV": 0.38, "near_atoms_angstrom": {"C4": [1.0, 0.37, 0.55], "N1": [0.64, 1.63, -0.19], "C45": [0.21, 0.04, 1.87], "N15": [-2.0, -0.68, -0.5], "Si21": [2.78, -0.46, 0.24], "Si24": [-0.72, 2.79, 0.07], "O270": [0.96, -2.32, -1.57], "Si59": [-0.32, -1.69, 2.47], "Si60": [-1.17, 1.18, 2.51], "Si29": [-2.97, 0.58, -0.05], "Si28": [-2.12, -2.23, 0.07], "Si16": [2.25, 2.14, 0.22], "Si52": [1.83, 0.53, 2.62], "Si18": [0.8, -3.17, -0.13], "C44": [-2.9, 0.73, 1.91], "C6": [-2.5, 2.41, -0.71], "C33": [0.95, -2.93, 1.82], "N14": [-0.93, -3.58, -0.3], "Si196": [0.44, -3.04, -2.93], "C3": [2.24, -4.35, -0.46]}}, "change of HSE06's formation energy in a cell of twice the area, eV": -0.1, "higher_forms_without_the_electronic_search": {"r²SCAN": [{"eV_higher": 0.35, "net_spin_moment_mu_B": 0, "new_bonds_angstrom": {"N1–C4": 1.36, "C4–C45": 1.47, "Si18–Si196": 2.37, "Si18–O270": 1.68, "Si21–O270": 1.65}, "broken_bonds_angstrom": {"C4–Si18": 3.81, "C4–Si21": 2.65, "C4–O270": 2.51, "Si18–C33": 2.47, "Si196–O270": 3.17}}, {"eV_higher": 0.5, "net_spin_moment_mu_B": 0, "new_bonds_angstrom": {"N1–C4": 1.33, "N1–Si21": 1.78, "C4–C45": 1.54, "Si18–O270": 1.72}, "broken_bonds_angstrom": {"N1–Si24": 3.55, "C4–Si21": 2.59, "C4–O270": 2.74}}, {"eV_higher": 0.74, "net_spin_moment_mu_B": 0, "new_bonds_angstrom": {"N1–C4": 1.57, "C4–N15": 1.57, "C4–C45": 1.58, "Si18–O270": 1.71}, "broken_bonds_angstrom": {"C4–Si18": 3.85, "C4–Si21": 3.79, "C4–O270": 4.03}}, {"eV_higher": 0.9, "net_spin_moment_mu_B": 0}]}}, {"charge": "−3", "formation_energy_eV": {"HSE06": 13.47, "HISS": 14.67, "r²SCAN": 11.87}, "in_HSE06": {"net_spin_moment_mu_B": 1, "atoms": [{"atom": "N15", "bonds_angstrom": {"Si29": 1.644, "Si28": 1.652}, "bond_angles_degrees": [127.3], "iao_charge": -1.14, "iao_charge_in_the_clean_stack": -1.03}, {"atom": "N1", "bonds_angstrom": {"Si16": 1.653, "Si24": 1.654}, "bond_angles_degrees": [125.2], "iao_charge": -1.14, "iao_charge_in_the_clean_stack": -1.03}, {"atom": "C45", "bonds_angstrom": {"Si52": 1.783, "Si59": 1.783, "Si60": 1.796}, "bond_angles_degrees": [113.5, 114.2, 114.5], "iao_charge": -1.18, "iao_charge_in_the_clean_stack": -1.08}, {"atom": "C4", "bonds_angstrom": {"O270": 1.393, "Si18": 1.859, "Si21": 1.924}, "bond_angles_degrees": [106.3, 116.0, 122.0], "iao_charge": -0.33, "iao_charge_in_the_clean_stack": -0.52}], "distances_across_the_defect_angstrom": {"N1–C45": 3.39, "N15–C45": 3.42, "C45–C4": 3.54, "N15–C4": 3.65, "N1–C4": 3.71, "N15–N1": 3.75}, "largest_move_of_a_host_atom_angstrom": {"within 5 Å": 0.4, "beyond": 0.14}, "hirshfeld_spins": {"C4": 0.59, "O270": 0.12}, "hyperfine_couplings_MHz": [{"atom": "C4", "isotope": "C-13", "isotropic": 163.8, "principal_values": [92.1, 97.4, 302.0]}, {"atom": "O270", "isotope": "O-17", "isotropic": -14.8, "principal_values": [-52.3, 3.3, 4.6]}, {"atom": "Si21", "isotope": "Si-29", "isotropic": 42.4, "principal_values": [36.4, 42.9, 47.8]}, {"atom": "Si18", "isotope": "Si-29", "isotropic": 37.8, "principal_values": [33.8, 38.0, 41.6]}], "localised_orbitals": [{"eV": 1.66, "spin": "down", "filling": 1.0, "share_on_the_near_atoms": 0.72, "largest_shares": {"N15": 0.31, "N1": 0.29}}, {"eV": 1.93, "spin": "up", "filling": 1.0, "share_on_the_near_atoms": 0.74, "largest_shares": {"C4": 0.4, "O270": 0.11, "N15": 0.07, "N1": 0.07}}, {"eV": 2.43, "spin": "down", "filling": 1.0, "share_on_the_near_atoms": 0.72, "largest_shares": {"C45": 0.43, "N1": 0.09, "N15": 0.07}}, {"eV": 2.44, "spin": "up", "filling": 1.0, "share_on_the_near_atoms": 0.72, "largest_shares": {"C45": 0.43}}, {"eV": 4.7, "spin": "down", "filling": 0.0, "share_on_the_near_atoms": 0.47, "largest_shares": {"C4": 0.27, "O270": 0.05, "Si21": 0.04, "Si18": 0.04}}], "included_correction_for_periodic_images_eV": 0.8, "near_atoms_angstrom": {"C45": [0.07, -0.04, 2.12], "N1": [0.61, 2.03, -0.5], "N15": [-2.03, -0.63, -0.52], "C4": [1.49, -1.57, -0.74], "Si28": [-2.06, -2.16, 0.1], "Si24": [-0.68, 2.92, 0.01], "Si29": [-2.95, 0.65, -0.06], "Si60": [-1.19, 1.17, 2.52], "Si16": [2.15, 2.17, 0.07], "Si21": [3.03, -0.71, 0.02], "Si52": [1.73, 0.45, 2.57], "Si59": [-0.36, -1.7, 2.6], "O270": [1.41, -1.89, -2.1], "Si18": [0.85, -3.05, 0.18], "C44": [-2.93, 0.75, 1.91], "C6": [-2.49, 2.5, -0.73], "C33": [0.92, -2.99, 2.03]}}, "change of HSE06's formation energy in a cell of twice the area, eV": -0.04, "higher_forms_without_the_electronic_search": {"r²SCAN": [{"eV_higher": 0.75, "net_spin_moment_mu_B": 1, "new_bonds_angstrom": {"C4–N15": 1.49, "C4–C45": 1.58, "Si18–O270": 1.72}, "broken_bonds_angstrom": {"C4–Si21": 3.31, "C4–O270": 2.94}}, {"eV_higher": 0.99, "net_spin_moment_mu_B": 1, "new_bonds_angstrom": {"N1–C4": 1.4, "N1–Si21": 1.73, "C4–C45": 1.57, "Si18–O270": 1.74}, "broken_bonds_angstrom": {"N1–Si24": 3.56, "C4–Si21": 2.58, "C4–O270": 2.7}}]}}, {"charge": "−4", "formation_energy_eV": {"HSE06": 17.66, "HISS": 19.39, "r²SCAN": 15.44}, "in_HSE06": {"net_spin_moment_mu_B": 0, "atoms": [{"atom": "N15", "bonds_angstrom": {"Si29": 1.637, "Si28": 1.652}, "bond_angles_degrees": [129.0], "iao_charge": -1.14, "iao_charge_in_the_clean_stack": -1.03}, {"atom": "N1", "bonds_angstrom": {"Si24": 1.648, "Si16": 1.653}, "bond_angles_degrees": [126.8], "iao_charge": -1.14, "iao_charge_in_the_clean_stack": -1.03}, {"atom": "C45", "bonds_angstrom": {"Si52": 1.779, "Si59": 1.78, "Si60": 1.785}, "bond_angles_degrees": [115.0, 115.1, 115.9], "iao_charge": -1.18, "iao_charge_in_the_clean_stack": -1.08}, {"atom": "C4", "bonds_angstrom": {"O270": 1.501, "Si18": 1.791, "Si21": 1.83}, "bond_angles_degrees": [100.5, 115.1, 117.8], "iao_charge": -0.67, "iao_charge_in_the_clean_stack": -0.52}], "distances_across_the_defect_angstrom": {"N1–C45": 3.42, "N15–C45": 3.47, "C45–C4": 3.52, "N15–C4": 3.63, "N1–C4": 3.67, "N15–N1": 3.77}, "largest_move_of_a_host_atom_angstrom": {"within 5 Å": 0.41, "beyond": 0.24}, "localised_orbitals": [{"eV": 1.81, "spin": "both", "filling": 1.0, "share_on_the_near_atoms": 0.7, "largest_shares": {"N15": 0.32, "N1": 0.12, "C45": 0.08, "C43": 0.05}}, {"eV": 2.14, "spin": "both", "filling": 1.0, "share_on_the_near_atoms": 0.73, "largest_shares": {"N15": 0.32, "N1": 0.29}}, {"eV": 2.82, "spin": "both", "filling": 1.0, "share_on_the_near_atoms": 0.72, "largest_shares": {"C45": 0.4, "N1": 0.09, "N15": 0.08}}, {"eV": 3.73, "spin": "both", "filling": 1.0, "share_on_the_near_atoms": 0.8, "largest_shares": {"C4": 0.52, "O270": 0.09}}], "included_correction_for_periodic_images_eV": 1.41, "near_atoms_angstrom": {"C45": [0.06, -0.03, 2.17], "N1": [0.61, 2.05, -0.49], "N15": [-2.05, -0.62, -0.51], "C4": [1.47, -1.51, -0.69], "Si28": [-2.03, -2.16, 0.09], "Si24": [-0.69, 2.93, 0.01], "Si29": [-2.96, 0.66, -0.05], "Si60": [-1.2, 1.19, 2.53], "Si16": [2.16, 2.15, 0.07], "Si21": [2.99, -0.76, 0.0], "Si18": [0.9, -2.98, 0.15], "Si52": [1.73, 0.45, 2.56], "Si59": [-0.36, -1.7, 2.6], "O270": [1.51, -2.01, -2.11], "C44": [-2.93, 0.75, 1.93], "C6": [-2.5, 2.5, -0.72], "C33": [0.92, -2.98, 2.03]}}, "change of HSE06's formation energy in a cell of twice the area, eV": -0.1, "higher_forms_without_the_electronic_search": {"HSE06": [{"eV_higher": 0.16, "net_spin_moment_mu_B": 0, "new_bonds_angstrom": {"C4–C45": 1.64, "Si18–O270": 1.77}, "broken_bonds_angstrom": {"C4–O270": 2.66}}], "r²SCAN": [{"eV_higher": 0.1, "net_spin_moment_mu_B": 0, "new_bonds_angstrom": {"C4–C45": 1.65, "Si18–O270": 1.76}, "broken_bonds_angstrom": {"C4–O270": 2.64}}, {"eV_higher": 0.18, "net_spin_moment_mu_B": 0, "new_bonds_angstrom": {"C4–C33": 1.62, "Si18–O270": 1.66}, "broken_bonds_angstrom": {"C4–O270": 2.84, "Si18–C33": 2.66}}]}}], "to_add_to_HSE06's_formation_energies_eV": {"with Si from 4H-SiC that is in equilibrium with the element C": -0.55}, "charges_tried_and_not_held": {"r²SCAN": {"+4": "a hole lay in the stack's own filled states, wholly or in part", "+3": "a hole lay in the stack's own filled states, wholly or in part"}}, "agreement_of_the_functionals": {"formation_energies_of_one_sign": "7 of 7"}, "run_times": ["r²SCAN relaxation in our DFT code, 14 runs (282 to 283 atoms): 42 to 305 s each on 16 vCPUs (AMD EPYC, Intel Xeon, Intel Xeon 6975P-C).", "search of the defect's forms with the learned potential PET-MAD, 2 runs (282 atoms): 1,055 to 1,551 s each on 16 vCPUs (AMD EPYC).", "r²SCAN single point with a search for lower states in our DFT code (283 atoms): 96 s on 16 vCPUs (AMD EPYC).", "r²SCAN rough single points on the proposed forms in our DFT code, 7 runs (282 atoms): 91 to 204 s each on 16 vCPUs (AMD EPYC 9755, Intel Xeon 6975P-C, Intel Xeon Platinum 8488C).", "r²SCAN relaxation in our DFT code, 37 runs (282 to 283 atoms): 11 to 33 s each on one H100.", "relaxations with a learned potential, and not DFT, 14 runs (282 atoms): 6 to 19 s each on one shared H100.", "r²SCAN single point with a search for lower states in our DFT code, 7 runs (282 atoms): 13 to 31 s each on one H100.", "HSE06 relaxation in our DFT code (283 atoms): 272 s on 16 vCPUs (AMD EPYC).", "HSE06 single point with a search for lower states in our DFT code, 18 runs (282 to 283 atoms): 31 to 53 s each on one H100.", "HSE06 relaxation in our DFT code, 16 runs (282 to 565 atoms): 14 to 64 s each on one H100.", "HISS single point with a search for lower states in our DFT code, 7 runs (282 atoms): 46 to 73 s each on one H100.", "HISS single point with a search for lower states in our DFT code (283 atoms): 56 s on one H200.", "TASK single point with a search for lower states in our DFT code, 7 runs (282 atoms): 13 to 19 s each on one H100.", "TASK single point with a search for lower states in our DFT code (283 atoms): 86 s on 16 vCPUs (AMD EPYC).", "HSE06 relaxation in our DFT code (566 atoms): 36 s on one H200."]}